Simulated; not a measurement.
{"molecule": "Rh(allyl)3", "what": "The cross section and rate for the ionisation of tris(allyl)rhodium by electrons, with its polarisability, in the gas", "formula": "C9H15Rh", "ligands": {"allyl": "allyl"}, "about": "Each species is calculated as one molecule in vacuum, in its lowest form found. Molecules are chosen to fill series, and some have never been made.", "series": ["The ions of M(allyl)3, in the gas", "The ions of RhX3, in the gas", "The ions of Rh(allyl)ₙ, in the gas"], "method": {"structure": "The lowest form found of the neutral, a singlet, from starts that the learned potential OrbMol-v2 proposed. It was relaxed in ωB97X-D3(BJ), in PySCF.", "cross_section": "The binary-encounter-Bethe (BEB) model of Kim and Rudd (Phys. Rev. A 50, 3954), a formula with no fitted constant, on the binding and kinetic energies of Hartree–Fock orbitals from PySCF 2.15.1. Those are in def2-TZVP. The level with the largest share (95%) of the orbital that ωB97X-D3(BJ)'s ion lacks is moved to ωB97M-V's vertical ionisation energy, as is any that lies above that, and the others keep Hartree–Fock's energies, which are often too deep. The rates depend strongly on those levels, so they're rougher than the peak. It's the total over all the ions that a collision gives, but leaves out excitation followed by autoionisation. Orbitals of like energies are listed together. Atoms beyond Ne have that basis uncontracted, and SBKJC core potentials, after Huo and Kim (Chem. Phys. Lett. 319, 576). Ionisation from those cores is left out.", "on_G₀W₀'s_levels": "The same sum, on ωB97X-D3(BJ)'s orbitals in that basis, with their binding energies from PySCF's G₀W₀ (density-fitted, by analytic continuation), and with no level moved. Each estimates a band of the photoelectron spectrum, without spin–orbit coupling, though beyond about 20 eV a real band often breaks up into satellites. Levels that DFT puts deeper than 40 eV only keep DFT's energies, and are marked so. A level's make-up is Löwdin's, in the free atoms' orbitals.", "dipole_and_polarisability": "ωB97M-V without its VV10 term, in PySCF, with all electrons in x2c-TZVPPall and diffuse functions. The polarisability is the electronic part alone, from the dipole in small static fields."}, "checks_against_measurements": ["On 1 measured peak cross section of a transition metal's compound, BEB on Hartree–Fock's levels is off by 0.30 Å² (2.0%), but that is too few to judge. BEB on G₀W₀'s levels is off by 9.7%.", "The rates, and the cross sections away from the peak, aren't checked.", "On 23 measured first photoelectron bands of transition metals' compounds (mostly closed shells), G₀W₀ is off by a mean of 0.25 eV (2.6%) and at most 0.7 eV, which passes the limit of 5% that was set beforehand. Their deeper levels aren't checked.", "On 16 measured polarisabilities (of hydrides, halides, three metallocenes and OsO4), ωB97M-V is off by a mean of 0.31 Å³ (3.6%), which passes the limit of 6% that was set beforehand, as do its trends. It had no case like this one, so this counts as unchecked."], "doubts": ["Some of these results are doubtful; see the notes after them."], "vertical_ionisation_energy_eV": {"ωB97M-V": 7.69, "PBE0-D3(BJ)": 7.56, "r²SCAN-D4": 7.51, "B2GP-PLYP-D3(BJ)": 7.92}, "Hartree–Fock_orbitals_[binding_eV,kinetic_eV,electrons]": [[7.8, 28.9, 2, "moved to the ionisation energy"], [9.0, 43.4, 2], [9.6, 42.8, 2], [10.9, 50.3, 4], [11.2, 69.9, 2], [11.9, 58.2, 2], [12.0, 48.5, 2], [13.2, 28.1, 2], [14.1, 32.0, 4], [14.5, 31.2, 6], [14.9, 31.9, 2], [16.0, 31.4, 6], [17.6, 28.5, 4], [18.2, 29.1, 2], [20.3, 33.7, 2], [21.0, 31.8, 4], [24.8, 37.8, 6], [29.2, 40.5, 4], [29.7, 37.8, 2], [64.5, 65.0, 6], [102.0, 43.3, 2], [305.7, 435.9, 18]], "BEB_cross_section_Å²": {"8 eV": 0.0796, "10 eV": 0.801, "12 eV": 2.05, "15 eV": 4.69, "20 eV": 10.3, "30 eV": 18.8, "50 eV": 26.0, "70 eV": 27.6, "100 eV": 26.9, "200 eV": 21.5, "500 eV": 12.7, "1000 eV": 7.71}, "its_peak": {"eV": 75, "Å²": 27.6}, "BEB_rate_coefficient_for_Maxwellian_electrons_m³_per_s": {"kT = 2 eV": {"value": 1.1e-15, "with_the_methods'_highest_and_lowest_ionisation_energies": [1e-15, 1.2e-15]}, "kT = 3 eV": {"value": 7.2e-15, "with_the_methods'_highest_and_lowest_ionisation_energies": [6.9e-15, 7.5e-15]}, "kT = 5 eV": {"value": 4.1e-14, "with_the_methods'_highest_and_lowest_ionisation_energies": [4e-14, 4.1e-14]}, "kT = 10 eV": {"value": 2e-13, "with_the_methods'_highest_and_lowest_ionisation_energies": [1.9e-13, 2e-13]}}, "on_G₀W₀'s_levels": {"G₀W₀_levels_[binding_eV,kinetic_eV,electrons,make-up]": [[7.7, 31.1, 2, "93% C 2p"], [8.0, 51.9, 2, "50% C 2p, 43% Rh 4d"], [8.2, 60.6, 2, "61% Rh 4d, 30% C 2p"], [8.5, 67.7, 2, "82% Rh 4d"], [9.7, 52.6, 4, "52% Rh 4d, 44% C 2p"], [10.6, 41.5, 2, "63% C 2p"], [10.8, 39.8, 2, "65% C 2p"], [12.2, 29.7, 2, "67% C 2p, 26% H 1s"], [12.9, 32.9, 4, "64% C 2p, 32% H 1s"], [13.2, 32.5, 6, "63% C 2p, 27% H 1s"], [13.5, 31.1, 2, "63% C 2p, 22% H 1s"], [14.5, 31.6, 6, "69% C 2p, 25% H 1s"], [15.9, 28.8, 4, "63% C 2p, 27% H 1s"], [16.3, 28.9, 2, "59% C 2p, 26% H 1s"], [18.1, 34.7, 2, "35% C 2p, 34% H 1s"], [18.6, 32.1, 4, "38% C 2p, 31% H 1s"], [21.4, 38.7, 6, "48% C 2s, 24% C 2p"], [24.9, 40.4, 6, "65% C 2s"], [56.6, 65.3, 6, "98% Rh 4p", "DFT's"], [90.0, 43.9, 2, "95% Rh 4s", "DFT's"], [279.8, 435.5, 18, "99% C 1s", "DFT's"]], "BEB_cross_section_Å²": {"8 eV": 0.0835, "10 eV": 1.42, "12 eV": 3.39, "15 eV": 7.21, "20 eV": 14.3, "30 eV": 24.1, "50 eV": 31.7, "70 eV": 33.0, "100 eV": 31.8, "200 eV": 25.0, "500 eV": 14.6, "1000 eV": 8.84}, "its_peak": {"eV": 70, "Å²": 33.0}, "BEB_rate_coefficient_for_Maxwellian_electrons_m³_per_s": {"kT = 2 eV": 1.8e-15, "kT = 3 eV": 1.1e-14, "kT = 5 eV": 5.7e-14, "kT = 10 eV": 2.6e-13}, "agreement": "Its first level, at 7.69 eV, is within 1% of ωB97M-V's vertical ionisation energy. Its peak is 20% above that on Hartree–Fock's levels, and its rate at kT = 3 eV is 51% above theirs."}, "in_ωB97M-V": {"dipole_moment_D": 0.41, "mean_polarisability_Å³": 21.5}, "atoms_in_ωB97X-D3(BJ)_Å": "Rh 0.000 0.000 0.000; C -0.917 1.046 1.674; C -1.589 1.339 0.460; C -2.150 0.290 -0.310; H -0.362 1.849 2.169; H -1.309 0.277 2.343; H -1.444 2.321 -0.005; H -2.657 -0.541 0.189; H -2.518 0.526 -1.312; C 0.119 -1.718 -1.381; C 0.512 -2.101 -0.083; C -0.365 -1.903 1.012; H 0.869 -1.726 -2.177; H -0.915 -1.853 -1.709; H 1.570 -2.295 0.116; H 0.029 -2.056 2.021; H -1.433 -2.105 0.895; C 0.833 1.320 -1.528; C 1.478 1.512 -0.284; C 2.127 0.420 0.342; H 1.283 0.664 -2.277; H 0.213 2.127 -1.931; H 1.259 2.411 0.302; H 2.680 -0.294 -0.277; H 2.504 0.546 1.361", "notes_on_the_results": {"doubts": ["In the reference determinant of B2GP-PLYP-D3(BJ), Rh(allyl)3⁺ at the neutral's structure is a mixture of spins (⟨S²⟩ is 1.02, against 0.75 for a pure doublet), which makes B2GP-PLYP-D3(BJ) less sure."]}, "run_times": ["ωB97X-D3(BJ) relaxations of a neutral species, with its vibrations, and its single points in four functionals and with spin–orbit coupling, and its ions at that structure, its Hartree–Fock orbitals and its dipole in small fields, in PySCF (25 atoms): 1,464 s on 16 vCPUs (AMD EPYC).", "ωB97X-D3(BJ) single points of a neutral and its cation, with the neutral's Hartree–Fock orbitals and G0W0 levels, in PySCF (25 atoms): 225 s on 16 vCPUs (AMD EPYC)."]}